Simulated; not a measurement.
{"material": "monolayer HfSe₂ on TiN(110)", "family": "contacts to monolayer semiconductors", "design": {"channel": "HfSe2", "contact": "TiN", "face": "(110)"}, "system": "monolayer HfSe₂ on TiN(110)", "channel": "HfSe₂", "contact": "TiN", "contact_structure": "rock salt", "contact_face": "(110)", "method": "One unstrained sheet on a slab of the contact, relaxed in r²SCAN+rVV10 by our DFT code, with 0.1 eV of Gaussian smearing, from a structure that the learned potential PET-MAD had chosen and relaxed. The free sheet's HSE06 band edges, with spin–orbit shifts from r²SCAN in VASP, are placed by the electrostatic potential at the sheet's innermost atoms. The values are the cells' weighted mean.", "check_against_measurements": {"summary": "Against published spectra of 18 monolayers on clean conductors (such as those of Bruix et al.), hole barriers were 0.20 eV off (root mean square, and 0.64 at worst), and the change from one channel to another 0.13 eV off, while three monolayer transistors' electron barriers (Xing et al. and Liu et al.) were 0.16 to 0.63 eV under the calculated ones. The change from one contact to another is much less sure: in those spectra it was 0.23 eV off, no better than predicting no change (0.20), and in devices, mostly of thicker flakes that were calculated as one sheet, it was 0.34 eV off against 0.42, a gain that rests on one laboratory's series, with only 5 of 14 large calculated changes measured at half their size or more. One more measured contact gave no result, as its relaxation didn't settle. A later comparison, with one spectrum each of MoSSe, WSSe, PtTe₂, phosphorene, arsenene and PbI₂ (such as that of Sakano et al.), was worse: their hole barriers were 0.38 eV off (0.73 for phosphorene), and a change of channel 0.41 eV, against 0.73 for predicting none. Beyond those, only the dichalcogenides of Mo and W, PtSe₂, InSe and GaSe were compared. The other properties, the metallic compounds and most of the other contacts weren't.", "properties": {"electron barrier": {"bar": "missed, with an error of 0.23 eV in a change of contact in spectra, against 0.20 for predicting no change, though it met the bar in devices and, over all the spectra, for a change of channel", "least_change_taken_as_resolved": "0.45 eV"}, "hole barrier": {"bar": "missed, with an error of 0.23 eV in a change of contact in spectra, against 0.20 for predicting no change, though it met the bar in devices and, over all the spectra, for a change of channel", "least_change_taken_as_resolved": "0.45 eV"}}, "failed": {"a barrier's change between two contacts, against spectra": "an error in a change of 0.23 eV, against a bar of 0.40 and 0.20 for predicting no change, though it beat that against devices"}}, "limits": "This is an ideal, clean and static contact to an undoped sheet, unlike a metal that is evaporated straight onto one. The free sheet's edges are moved rigidly, which leaves out the contact's screening of the gap and the mixing of their states. Barriers read from transistors can be far lower. Only pure Fe, Co and Ni have spin, and no charge density wave is looked for, though a contact's free top layer can relax into one. The sheet can shift one thin slab's work function by up to about 0.3 eV.", "caution": "Some of these results are doubtful; see the notes after them.", "definitions": "The electron barrier is the sheet's conduction edge less the Fermi level, and the hole barrier the Fermi level less its valence edge. The spacing is between the two facing planes of atoms. The work of separation parts the two without letting either relax.", "free_sheet": {"structure": "1T", "lattice_A": [3.754, 3.754], "ionisation_energy_eV": 5.908, "electron_affinity_eV": 4.772}, "values": {"electron_barrier_eV": 0.147, "hole_barrier_eV": 0.989, "work_function_of_slab_underside_eV": 3.08, "vacuum_level_change_on_adding_sheet_eV": 1.689, "rigid_work_of_separation_J_per_m2": 1.364, "spacing_between_outer_planes_A": 2.554}, "cells": [{"contact_thickness": "6 planes", "contact_strains": [0.0106, -0.0429], "area_A2": 97.66, "weight": 0.5, "values": {"electron_barrier_eV": 0.145, "hole_barrier_eV": 0.991, "work_function_of_slab_underside_eV": 3.036, "vacuum_level_change_on_adding_sheet_eV": 1.732, "rigid_work_of_separation_J_per_m2": 1.359, "spacing_between_outer_planes_A": 2.556}, "largest_force_eV_per_A": 0.017, "structure_from_learned_potential": {"cell_A": [[-1.877, 9.754, 0.0], [-9.386, -3.251, 0.0], [0.0, 0.0, 27.266]], "symbols": ["Hf", "Se", "Se", "Hf", "Se", "Se", "Hf", "Se", "Se", "Hf", "Se", "Se", "Hf", "Se", "Se", "Hf", "Se", "Se", "Hf", "Se", "Se", "Hf", "Se", "Se", "Ti", "Ti", "Ti", "Ti", "Ti", "Ti", "Ti", "Ti", "N", "N", "N", "N", "N", "N", "N", "N", "Ti", "Ti", "Ti", "Ti", "Ti", "Ti", "Ti", "Ti", "N", "N", "N", "N", "N", "N", "N", "N", "Ti", "Ti", "Ti", "Ti", "Ti", "Ti", "Ti", "Ti", "N", "N", "N", "N", "N", "N", "N", "N", "Ti", "Ti", "Ti", "Ti", "Ti", "Ti", "Ti", "Ti", "N", "N", "N", "N", "N", "N", "N", "N", "Ti", "Ti", "Ti", "Ti", "Ti", "Ti", "Ti", "Ti", "N", "N", "N", "N", "N", "N", "N", "N", "Ti", "Ti", "Ti", "Ti", "Ti", "Ti", "Ti", "Ti", "N", "N", "N", "N", "N", "N", "N", "N"], "positions_A": [[-15.264, 3.649, 18.759], [-15.311, 5.893, 20.159], [-13.392, 4.728, 17.144], [-17.188, 6.872, 18.549], [-17.219, 9.022, 20.104], [-15.28, 7.99, 16.987], [-11.578, 3.661, 18.744], [-11.533, 5.869, 20.226], [-9.755, 4.698, 17.117], [-13.366, 6.894, 18.615], [-13.46, 9.1, 20.062], [-11.439, 7.906, 16.882], [-15.4, 10.195, 18.577], [-15.314, 12.247, 20.266], [-13.589, 11.35, 16.929], [-7.902, 3.629, 18.656], [-7.818, 5.78, 20.241], [-6.078, 4.773, 17.093], [-9.616, 6.852, 18.641], [-9.723, 9.105, 20.032], [-7.66, 7.898, 17.028], [-11.638, 10.13, 18.465], [-11.584, 12.189, 20.166], [-9.74, 11.185, 16.886], [-4.722, -1.633, 14.43], [-8.703, -0.4, 14.523], [-0.021, 0.048, 14.442], [-3.992, 1.231, 14.385], [-7.967, 2.397, 14.408], [-3.263, 4.082, 14.437], [-7.268, 5.278, 14.445], [-2.535, 6.865, 14.485], [-1.274, 3.437, 14.448], [-5.225, 4.654, 14.432], [-5.967, 1.832, 14.434], [-9.958, 3.039, 14.478], [-4.626, 7.512, 14.456], [-9.252, 5.9, 14.474], [-2.013, 0.598, 14.449], [-6.727, -0.998, 14.444], [-4.92, 6.1, 13.106], [-7.048, -2.44, 13.107], [-9.621, 4.478, 13.119], [-2.346, -0.828, 13.116], [-6.349, 0.405, 13.103], [-1.635, 2.03, 13.1], [-5.625, 3.255, 13.095], [-0.932, 4.876, 13.1], [-9.036, -1.824, 13.063], [-3.628, 2.646, 13.052], [-4.349, -0.213, 13.065], [-8.332, 1.009, 13.05], [-2.923, 5.493, 13.066], [-7.619, 3.869, 13.073], [-2.231, 8.324, 13.09], [-6.925, 6.7, 13.078], [-3.285, 4.064, 11.537], [-7.274, 5.284, 11.537], [-7.978, 2.439, 11.537], [-2.581, 6.909, 11.537], [-4.693, -1.626, 11.537], [0.0, 0.0, 11.537], [-3.989, 1.219, 11.537], [-8.682, -0.406, 11.537], [-9.269, 5.893, 11.505], [-1.995, 0.61, 11.505], [-4.576, 7.519, 11.505], [-6.688, -1.016, 11.505], [-1.291, 3.455, 11.505], [-5.984, 1.829, 11.505], [-9.973, 3.048, 11.505], [-5.28, 4.674, 11.505], [-1.643, 2.032, 9.976], [-5.632, 3.252, 9.976], [-6.336, 0.406, 9.976], [-0.939, 4.877, 9.976], [-4.928, 6.096, 9.976], [-9.621, 4.471, 9.976], [-2.346, -0.813, 9.976], [-7.04, -2.439, 9.976], [-7.626, 3.861, 10.018], [-2.229, 8.332, 10.018], [-2.933, 5.487, 10.018], [-6.922, 6.706, 10.018], [-9.034, -1.829, 10.018], [-4.341, -0.203, 10.018], [-8.33, 1.016, 10.018], [-3.637, 2.642, 10.018], [0.0, 0.0, 8.43], [-3.989, 1.219, 8.43], [-4.693, -1.626, 8.43], [-8.682, -0.406, 8.43], [-3.285, 4.064, 8.43], [-7.978, 2.439, 8.43], [-2.581, 6.909, 8.43], [-7.274, 5.284, 8.43], [-5.984, 1.829, 8.473], [-9.973, 3.048, 8.473], [-1.291, 3.455, 8.473], [-5.28, 4.674, 8.473], [-9.269, 5.893, 8.473], [-4.576, 7.519, 8.473], [-6.688, -1.016, 8.473], [-1.995, 0.61, 8.473], [-9.621, 4.471, 7.156], [-2.346, -0.813, 7.156], [-4.928, 6.096, 7.156], [-7.04, -2.439, 7.156], [-1.643, 2.032, 7.156], [-6.336, 0.406, 7.156], [-0.939, 4.877, 7.156], [-5.632, 3.252, 7.156], [-4.341, -0.203, 7.0], [-8.33, 1.016, 7.0], [-9.034, -1.829, 7.0], [-3.637, 2.642, 7.0], [-7.626, 3.861, 7.0], [-2.933, 5.487, 7.0], [-6.922, 6.706, 7.0], [-2.229, 8.332, 7.0]]}, "structure_after_dft": {"cell_A": [[-1.877, 9.754, 0.0], [-9.386, -3.251, 0.0], [0.0, 0.0, 27.266]], "symbols": ["Hf", "Se", "Se", "Hf", "Se", "Se", "Hf", "Se", "Se", "Hf", "Se", "Se", "Hf", "Se", "Se", "Hf", "Se", "Se", "Hf", "Se", "Se", "Hf", "Se", "Se", "Ti", "Ti", "Ti", "Ti", "Ti", "Ti", "Ti", "Ti", "N", "N", "N", "N", "N", "N", "N", "N", "Ti", "Ti", "Ti", "Ti", "Ti", "Ti", "Ti", "Ti", "N", "N", "N", "N", "N", "N", "N", "N", "Ti", "Ti", "Ti", "Ti", "Ti", "Ti", "Ti", "Ti", "N", "N", "N", "N", "N", "N", "N", "N", "Ti", "Ti", "Ti", "Ti", "Ti", "Ti", "Ti", "Ti", "N", "N", "N", "N", "N", "N", "N", "N", "Ti", "Ti", "Ti", "Ti", "Ti", "Ti", "Ti", "Ti", "N", "N", "N", "N", "N", "N", "N", "N", "Ti", "Ti", "Ti", "Ti", "Ti", "Ti", "Ti", "Ti", "N", "N", "N", "N", "N", "N", "N", "N"], "positions_A": [[-15.338, 3.644, 18.769], [-15.349, 5.888, 20.166], [-13.45, 4.7, 17.151], [-17.224, 6.862, 18.529], [-17.267, 9.018, 20.066], [-15.301, 7.957, 16.985], [-11.625, 3.664, 18.754], [-11.568, 5.862, 20.23], [-9.839, 4.705, 17.095], [-13.417, 6.866, 18.615], [-13.498, 9.096, 20.026], [-11.492, 7.903, 16.879], [-15.453, 10.181, 18.541], [-15.367, 12.22, 20.244], [-13.606, 11.345, 16.941], [-7.935, 3.638, 18.578], [-7.864, 5.747, 20.233], [-6.103, 4.797, 17.057], [-9.657, 6.846, 18.626], [-9.752, 9.097, 20.02], [-7.718, 7.877, 17.026], [-11.653, 10.112, 18.447], [-11.604, 12.19, 20.124], [-9.753, 11.168, 16.874], [-4.728, -1.635, 14.463], [-8.695, -0.403, 14.502], [-0.016, 0.03, 14.46], [-4.001, 1.229, 14.41], [-7.956, 2.421, 14.441], [-3.266, 4.069, 14.459], [-7.252, 5.28, 14.458], [-2.553, 6.892, 14.486], [-1.284, 3.445, 14.429], [-5.228, 4.662, 14.405], [-5.976, 1.837, 14.42], [-9.97, 3.048, 14.454], [-4.615, 7.514, 14.423], [-9.244, 5.902, 14.448], [-2.011, 0.598, 14.432], [-6.725, -0.994, 14.425], [-4.921, 6.1, 13.106], [-7.051, -2.439, 13.106], [-9.618, 4.477, 13.127], [-2.347, -0.823, 13.123], [-6.349, 0.405, 13.097], [-1.637, 2.032, 13.102], [-5.627, 3.256, 13.096], [-0.926, 4.876, 13.1], [-9.04, -1.828, 13.075], [-3.631, 2.643, 13.051], [-4.349, -0.213, 13.061], [-8.332, 1.016, 13.07], [-2.922, 5.49, 13.078], [-7.621, 3.876, 13.065], [-2.228, 8.326, 13.082], [-6.926, 6.704, 13.069], [-3.285, 4.064, 11.557], [-7.274, 5.284, 11.557], [-7.978, 2.439, 11.557], [-2.581, 6.909, 11.557], [-4.693, -1.626, 11.557], [0.0, 0.0, 11.557], [-3.989, 1.219, 11.557], [-8.682, -0.406, 11.557], [-9.269, 5.893, 11.51], [-1.995, 0.61, 11.51], [-4.576, 7.519, 11.51], [-6.688, -1.016, 11.51], [-1.291, 3.455, 11.51], [-5.984, 1.829, 11.51], [-9.973, 3.048, 11.51], [-5.28, 4.674, 11.51], [-1.643, 2.032, 9.991], [-5.632, 3.252, 9.991], [-6.336, 0.406, 9.991], [-0.939, 4.877, 9.991], [-4.928, 6.096, 9.991], [-9.621, 4.471, 9.991], [-2.346, -0.813, 9.991], [-7.04, -2.439, 9.991], [-7.626, 3.861, 10.022], [-2.229, 8.332, 10.022], [-2.933, 5.487, 10.022], [-6.922, 6.706, 10.022], [-9.034, -1.829, 10.022], [-4.341, -0.203, 10.022], [-8.33, 1.016, 10.022], [-3.637, 2.642, 10.022], [0.0, 0.0, 8.429], [-3.989, 1.219, 8.429], [-4.693, -1.626, 8.429], [-8.682, -0.406, 8.429], [-3.285, 4.064, 8.429], [-7.978, 2.439, 8.429], [-2.581, 6.909, 8.429], [-7.274, 5.284, 8.429], [-5.984, 1.829, 8.492], [-9.973, 3.048, 8.492], [-1.291, 3.455, 8.492], [-5.28, 4.674, 8.492], [-9.269, 5.893, 8.492], [-4.576, 7.519, 8.492], [-6.688, -1.016, 8.492], [-1.995, 0.61, 8.492], [-9.621, 4.471, 7.158], [-2.346, -0.813, 7.158], [-4.928, 6.096, 7.158], [-7.04, -2.439, 7.158], [-1.643, 2.032, 7.158], [-6.336, 0.406, 7.158], [-0.939, 4.877, 7.158], [-5.632, 3.252, 7.158], [-4.341, -0.203, 7.021], [-8.33, 1.016, 7.021], [-9.034, -1.829, 7.021], [-3.637, 2.642, 7.021], [-7.626, 3.861, 7.021], [-2.933, 5.487, 7.021], [-6.922, 6.706, 7.021], [-2.229, 8.332, 7.021]]}}, {"contact_thickness": "7 planes", "contact_strains": [0.0106, -0.0429], "area_A2": 97.66, "weight": 0.5, "values": {"electron_barrier_eV": 0.15, "hole_barrier_eV": 0.986, "work_function_of_slab_underside_eV": 3.125, "vacuum_level_change_on_adding_sheet_eV": 1.646, "rigid_work_of_separation_J_per_m2": 1.369, "spacing_between_outer_planes_A": 2.551}, "largest_force_eV_per_A": 0.03, "structure_from_learned_potential": {"cell_A": [[-1.877, 9.754, 0.0], [-9.386, -3.251, 0.0], [0.0, 0.0, 28.787]], "symbols": ["Hf", "Se", "Se", "Hf", "Se", "Se", "Hf", "Se", "Se", "Hf", "Se", "Se", "Hf", "Se", "Se", "Hf", "Se", "Se", "Hf", "Se", "Se", "Hf", "Se", "Se", "Ti", "Ti", "Ti", "Ti", "Ti", "Ti", "Ti", "Ti", "N", "N", "N", "N", "N", "N", "N", "N", "Ti", "Ti", "Ti", "Ti", "Ti", "Ti", "Ti", "Ti", "N", "N", "N", "N", "N", "N", "N", "N", "Ti", "Ti", "Ti", "Ti", "Ti", "Ti", "Ti", "Ti", "N", "N", "N", "N", "N", "N", "N", "N", "Ti", "Ti", "Ti", "Ti", "Ti", "Ti", "Ti", "Ti", "N", "N", "N", "N", "N", "N", "N", "N", "Ti", "Ti", "Ti", "Ti", "Ti", "Ti", "Ti", "Ti", "N", "N", "N", "N", "N", "N", "N", "N", "Ti", "Ti", "Ti", "Ti", "Ti", "Ti", "Ti", "Ti", "N", "N", "N", "N", "N", "N", "N", "N", "Ti", "Ti", "Ti", "Ti", "Ti", "Ti", "Ti", "Ti", "N", "N", "N", "N", "N", "N", "N", "N"], "positions_A": [[-11.902, 4.886, 20.177], [-11.817, 7.034, 21.766], [-10.08, 6.036, 18.612], [-13.616, 8.105, 20.166], [-13.722, 10.36, 21.557], [-11.661, 9.158, 18.558], [-8.137, 4.949, 20.096], [-8.05, 6.998, 21.787], [-6.325, 6.1, 18.445], [-9.878, 8.16, 20.286], [-9.925, 10.402, 21.69], [-8.011, 9.238, 18.669], [-11.799, 11.38, 20.077], [-11.833, 13.534, 21.626], [-9.892, 12.497, 18.51], [-4.374, 4.879, 19.988], [-4.321, 6.942, 21.685], [-2.473, 5.934, 18.413], [-6.196, 8.167, 20.264], [-6.147, 10.373, 21.75], [-4.372, 9.204, 18.639], [-7.981, 11.4, 20.142], [-8.075, 13.609, 21.584], [-6.049, 12.408, 18.406], [-4.641, -1.673, 16.01], [-8.712, -0.412, 15.955], [0.008, -0.007, 15.968], [-4.014, 1.267, 15.969], [-7.981, 2.452, 15.908], [-3.309, 4.071, 16.043], [-7.252, 5.302, 15.962], [-2.571, 6.87, 15.929], [-1.332, 3.474, 15.966], [-5.265, 4.658, 15.97], [-6.004, 1.819, 15.974], [-9.958, 3.051, 15.955], [-4.559, 7.512, 16.0], [-9.213, 5.871, 15.955], [-1.973, 0.616, 15.997], [-6.738, -1.023, 15.982], [-4.921, 6.096, 14.614], [-7.031, -2.435, 14.625], [-9.613, 4.474, 14.611], [-2.346, -0.804, 14.634], [-6.336, 0.391, 14.634], [-1.652, 2.031, 14.624], [-5.624, 3.25, 14.616], [-0.953, 4.876, 14.62], [-9.036, -1.834, 14.605], [-3.64, 2.646, 14.59], [-4.342, -0.211, 14.618], [-8.339, 1.006, 14.591], [-2.935, 5.48, 14.574], [-7.618, 3.865, 14.576], [-2.221, 8.34, 14.597], [-6.911, 6.712, 14.592], [-3.285, 4.064, 13.064], [-7.274, 5.284, 13.064], [-7.978, 2.439, 13.064], [-2.581, 6.909, 13.064], [-4.693, -1.626, 13.064], [0.0, 0.0, 13.064], [-3.989, 1.219, 13.064], [-8.682, -0.406, 13.064], [-9.269, 5.893, 13.027], [-1.995, 0.61, 13.027], [-4.576, 7.519, 13.027], [-6.688, -1.016, 13.027], [-1.291, 3.455, 13.027], [-5.984, 1.829, 13.027], [-9.973, 3.048, 13.027], [-5.28, 4.674, 13.027], [-1.643, 2.032, 11.52], [-5.632, 3.252, 11.52], [-6.336, 0.406, 11.52], [-0.939, 4.877, 11.52], [-4.928, 6.096, 11.52], [-9.621, 4.471, 11.52], [-2.346, -0.813, 11.52], [-7.04, -2.439, 11.52], [-7.626, 3.861, 11.523], [-2.229, 8.332, 11.523], [-2.933, 5.487, 11.523], [-6.922, 6.706, 11.523], [-9.034, -1.829, 11.523], [-4.341, -0.203, 11.523], [-8.33, 1.016, 11.523], [-3.637, 2.642, 11.523], [0.0, 0.0, 9.98], [-3.989, 1.219, 9.98], [-4.693, -1.626, 9.98], [-8.682, -0.406, 9.98], [-3.285, 4.064, 9.98], [-7.978, 2.439, 9.98], [-2.581, 6.909, 9.98], [-7.274, 5.284, 9.98], [-5.984, 1.829, 10.019], [-9.973, 3.048, 10.019], [-1.291, 3.455, 10.019], [-5.28, 4.674, 10.019], [-9.269, 5.893, 10.019], [-4.576, 7.519, 10.019], [-6.688, -1.016, 10.019], [-1.995, 0.61, 10.019], [-9.621, 4.471, 8.434], [-2.346, -0.813, 8.434], [-4.928, 6.096, 8.434], [-7.04, -2.439, 8.434], [-1.643, 2.032, 8.434], [-6.336, 0.406, 8.434], [-0.939, 4.877, 8.434], [-5.632, 3.252, 8.434], [-4.341, -0.203, 8.472], [-8.33, 1.016, 8.472], [-9.034, -1.829, 8.472], [-3.637, 2.642, 8.472], [-7.626, 3.861, 8.472], [-2.933, 5.487, 8.472], [-6.922, 6.706, 8.472], [-2.229, 8.332, 8.472], [-7.978, 2.439, 7.157], [-2.581, 6.909, 7.157], [-3.285, 4.064, 7.157], [-7.274, 5.284, 7.157], [-9.386, -3.252, 7.157], [-4.693, -1.626, 7.157], [-8.682, -0.406, 7.157], [-3.989, 1.219, 7.157], [-4.576, 7.519, 7.0], [-6.688, -1.016, 7.0], [-9.269, 5.893, 7.0], [-1.995, 0.61, 7.0], [-5.984, 1.829, 7.0], [-1.291, 3.455, 7.0], [-5.28, 4.674, 7.0], [-9.973, 3.048, 7.0]]}, "structure_after_dft": {"cell_A": [[-1.877, 9.754, 0.0], [-9.386, -3.251, 0.0], [0.0, 0.0, 28.787]], "symbols": ["Hf", "Se", "Se", "Hf", "Se", "Se", "Hf", "Se", "Se", "Hf", "Se", "Se", "Hf", "Se", "Se", "Hf", "Se", "Se", "Hf", "Se", "Se", "Hf", "Se", "Se", "Ti", "Ti", "Ti", "Ti", "Ti", "Ti", "Ti", "Ti", "N", "N", "N", "N", "N", "N", "N", "N", "Ti", "Ti", "Ti", "Ti", "Ti", "Ti", "Ti", "Ti", "N", "N", "N", "N", "N", "N", "N", "N", "Ti", "Ti", "Ti", "Ti", "Ti", "Ti", "Ti", "Ti", "N", "N", "N", "N", "N", "N", "N", "N", "Ti", "Ti", "Ti", "Ti", "Ti", "Ti", "Ti", "Ti", "N", "N", "N", "N", "N", "N", "N", "N", "Ti", "Ti", "Ti", "Ti", "Ti", "Ti", "Ti", "Ti", "N", "N", "N", "N", "N", "N", "N", "N", "Ti", "Ti", "Ti", "Ti", "Ti", "Ti", "Ti", "Ti", "N", "N", "N", "N", "N", "N", "N", "N", "Ti", "Ti", "Ti", "Ti", "Ti", "Ti", "Ti", "Ti", "N", "N", "N", "N", "N", "N", "N", "N"], "positions_A": [[-11.915, 4.894, 20.091], [-11.845, 7.003, 21.748], [-10.084, 6.059, 18.573], [-13.64, 8.097, 20.145], [-13.733, 10.353, 21.536], [-11.7, 9.135, 18.547], [-8.167, 4.94, 20.057], [-8.083, 6.976, 21.76], [-6.324, 6.1, 18.449], [-9.931, 8.155, 20.287], [-9.942, 10.397, 21.687], [-8.046, 9.213, 18.665], [-11.816, 11.372, 20.05], [-11.861, 13.53, 21.582], [-9.894, 12.472, 18.502], [-4.371, 4.867, 19.962], [-4.322, 6.945, 21.638], [-2.467, 5.917, 18.394], [-6.221, 8.171, 20.266], [-6.164, 10.367, 21.747], [-4.436, 9.213, 18.607], [-8.013, 11.377, 20.134], [-8.092, 13.606, 21.542], [-6.087, 12.408, 18.395], [-4.656, -1.643, 16.02], [-8.714, -0.416, 15.991], [0.016, -0.004, 15.986], [-4.008, 1.252, 15.992], [-7.99, 2.449, 15.936], [-3.301, 4.067, 16.035], [-7.254, 5.285, 15.987], [-2.562, 6.893, 15.963], [-1.332, 3.475, 15.938], [-5.273, 4.666, 15.946], [-5.998, 1.818, 15.948], [-9.967, 3.054, 15.933], [-4.572, 7.52, 15.968], [-9.218, 5.881, 15.917], [-1.966, 0.619, 15.959], [-6.731, -1.022, 15.937], [-4.918, 6.095, 14.604], [-7.031, -2.437, 14.618], [-9.615, 4.473, 14.605], [-2.346, -0.806, 14.631], [-6.336, 0.396, 14.633], [-1.654, 2.033, 14.613], [-5.627, 3.254, 14.609], [-0.953, 4.874, 14.605], [-9.038, -1.832, 14.594], [-3.643, 2.642, 14.598], [-4.34, -0.208, 14.608], [-8.34, 1.006, 14.586], [-2.936, 5.487, 14.593], [-7.621, 3.862, 14.576], [-2.223, 8.346, 14.588], [-6.911, 6.71, 14.606], [-3.285, 4.064, 13.077], [-7.274, 5.284, 13.077], [-7.978, 2.439, 13.077], [-2.581, 6.909, 13.077], [-4.693, -1.626, 13.077], [0.0, 0.0, 13.077], [-3.989, 1.219, 13.077], [-8.682, -0.406, 13.077], [-9.269, 5.893, 13.027], [-1.995, 0.61, 13.027], [-4.576, 7.519, 13.027], [-6.688, -1.016, 13.027], [-1.291, 3.455, 13.027], [-5.984, 1.829, 13.027], [-9.973, 3.048, 13.027], [-5.28, 4.674, 13.027], [-1.643, 2.032, 11.534], [-5.632, 3.252, 11.534], [-6.336, 0.406, 11.534], [-0.939, 4.877, 11.534], [-4.928, 6.096, 11.534], [-9.621, 4.471, 11.534], [-2.346, -0.813, 11.534], [-7.04, -2.439, 11.534], [-7.626, 3.861, 11.533], [-2.229, 8.332, 11.533], [-2.933, 5.487, 11.533], [-6.922, 6.706, 11.533], [-9.034, -1.829, 11.533], [-4.341, -0.203, 11.533], [-8.33, 1.016, 11.533], [-3.637, 2.642, 11.533], [0.0, 0.0, 10.003], [-3.989, 1.219, 10.003], [-4.693, -1.626, 10.003], [-8.682, -0.406, 10.003], [-3.285, 4.064, 10.003], [-7.978, 2.439, 10.003], [-2.581, 6.909, 10.003], [-7.274, 5.284, 10.003], [-5.984, 1.829, 10.034], [-9.973, 3.048, 10.034], [-1.291, 3.455, 10.034], [-5.28, 4.674, 10.034], [-9.269, 5.893, 10.034], [-4.576, 7.519, 10.034], [-6.688, -1.016, 10.034], [-1.995, 0.61, 10.034], [-9.621, 4.471, 8.45], [-2.346, -0.813, 8.45], [-4.928, 6.096, 8.45], [-7.04, -2.439, 8.45], [-1.643, 2.032, 8.45], [-6.336, 0.406, 8.45], [-0.939, 4.877, 8.45], [-5.632, 3.252, 8.45], [-4.341, -0.203, 8.497], [-8.33, 1.016, 8.497], [-9.034, -1.829, 8.497], [-3.637, 2.642, 8.497], [-7.626, 3.861, 8.497], [-2.933, 5.487, 8.497], [-6.922, 6.706, 8.497], [-2.229, 8.332, 8.497], [-7.978, 2.439, 7.165], [-2.581, 6.909, 7.165], [-3.285, 4.064, 7.165], [-7.274, 5.284, 7.165], [-9.386, -3.252, 7.165], [-4.693, -1.626, 7.165], [-8.682, -0.406, 7.165], [-3.989, 1.219, 7.165], [-4.576, 7.519, 7.032], [-6.688, -1.016, 7.032], [-9.269, 5.893, 7.032], [-1.995, 0.61, 7.032], [-5.984, 1.829, 7.032], [-1.291, 3.455, 7.032], [-5.28, 4.674, 7.032], [-9.973, 3.048, 7.032]]}}], "notes_on_the_results": {"notes": ["in the slab's own method the sheet's conduction edge lies at −0.02 eV from the Fermi level, so with 0.1 eV of smearing electrons enter that band and hold the Fermi level there; the electron barrier uses HSE06's edge with its spin–orbit shift, which lies at +0.17 eV from that one", "the sheet is chemically bound, by over 1 J/m², so mixed states may lie in its gap, and the barriers only say where the free sheet's edges would lie"]}, "run_times": ["starting structure from the learned potential PET-MAD, 2 runs (120 to 136 atoms): 70 to 76 s each on 16 vCPUs (AMD EPYC).", "r²SCAN+rVV10 relaxation in our DFT code, 2 runs (120 to 136 atoms): 412 to 922 s each on 60 vCPUs (AMD EPYC, Intel Xeon).", "r²SCAN+rVV10 single point in our DFT code, 2 runs (120 to 136 atoms): 216 to 285 s each on 60 vCPUs (AMD EPYC).", "r²SCAN+rVV10 single points on the whole and its two parts in our DFT code, 2 runs (120 to 136 atoms): 131 to 672 s each on 60 vCPUs (AMD EPYC, Intel Xeon)."]}